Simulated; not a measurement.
{"formula": "Y3Rh8Zn", "space_group": "R3m", "property": "electric field gradients and quadrupole couplings", "method": {"name": "r²SCAN", "program": "dft", "known_error": "In our tests on 74 crystals, 83 quadrupole couplings of various elements lay typically 10% from the measured ones, and within 25% four times in five, though small ones can be far off."}, "notes": ["The gradients are for atoms at rest. Vzz is the tensor's principal value of largest size. A coupling is the size of eQVzz/h, for the isotope's tabulated quadrupole moment Q (Stone, IAEA, INDC(NDS)-0833, 2021). A site's number counts its element's sites in the structure's order."], "values": {"sites": {"Y1": {"Vzz_1e21_V_per_m2": 1.47, "asymmetry": 0.0}, "Y2": {"Vzz_1e21_V_per_m2": 0.14, "asymmetry": 0.0}, "Y3": {"Vzz_1e21_V_per_m2": 1.73, "asymmetry": 0.0}, "Rh1": {"Vzz_1e21_V_per_m2": -1.29, "asymmetry": 0.0}, "Rh2": {"Vzz_1e21_V_per_m2": -3.96, "asymmetry": 0.0}, "Rh3": {"Vzz_1e21_V_per_m2": -4.07, "asymmetry": 0.2}, "Rh4": {"Vzz_1e21_V_per_m2": -3.98, "asymmetry": 0.26}, "Zn": {"Vzz_1e21_V_per_m2": -1.3, "asymmetry": 0.0, "Vzz_axis": "along c", "isotope": "67Zn", "quadrupole_coupling_size_MHz": 3.82, "highest_NQR_line_MHz": 1.15}}}, "structure": {"cell": {"a": 5.251, "c": 25.664}, "sites": [["Y", "3a", 0, 0, 0], ["Y", "3a", 0, 0, 0.1291], ["Y", "3a", 0, 0, 0.5132], ["Rh", "3a", 0, 0, 0.3165], ["Rh", "3a", 0, 0, 0.8168], ["Rh", "9b", 0.1669, 0.8331, 0.3994], ["Rh", "9b", 0.167, 0.833, 0.9014], ["Zn", "3a", 0, 0, 0.6383]], "relaxed_in": "r²SCAN", "starting_structure": "a calculated one from the Alexandria database"}, "ground_state": {"method": "r²SCAN", "program": "dft", "energy_above_hull_meV_per_atom": 62, "magnetic_order": "none"}, "notes_on_the_results": {"notes": ["At Y1, Y2, Y3, Rh1, Rh2, Rh3 and Rh4, a coarser mesh of k-points may change the gradient by up to a quarter, or by 0.04 × 10²¹ V/m² where it is small."]}, "run_times": {"this_property": ["r²SCAN single point with electric field gradients (12 atoms, 864 k-points): 24 s on 16 vCPUs (AMD EPYC).", "r²SCAN single point with electric field gradients (12 atoms, 500 k-points): 51 s on 4 vCPUs (Intel Xeon).", "Together these used 9.8 vCPU-minutes."]}}